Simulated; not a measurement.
{"formula": "Sc3ZnC4", "space_group": "Immm", "property": "Bader charges", "method": {"name": "r²SCAN, with Bader's analysis of the density", "program": "our DFT code", "known_error": "In our tests on over 100 crystals, our DFT code's and VASP's mean charges of an element differed by 0.01 e in the median, and by about 0.3 e at most, in perchlorates, where our DFT code's match a calculation with all the electrons."}, "notes": ["Sites are numbered by element in the order of the structure's list, and are given only where an element's atoms differ by 0.05 e or more.", "A Bader charge is not an oxidation state: in a salt it's usually smaller, and in an alloy it also counts how the atoms share the space.", "Our own script averages the atoms' charges, and gives any maximum of the density on a bond between two like atoms of a non-metal or metalloid to those atoms.", "Electrons between the atoms, as in an electride, count as an atom's unless the density has a maximum there."], "structure": {"cell": {"a": 3.395, "b": 4.507, "c": 12.213}, "sites": [["Sc", "2a", 0, 0, 0], ["Sc", "4j", 0.5, 0, 0.3131], ["Zn", "2c", 0.5, 0.5, 0], ["C", "8l", 0, 0.3432, 0.3688]], "relaxed_in": "r²SCAN", "starting_structure": "a calculated one from the Alexandria database"}, "values": {"mean_charges_e": {"Sc": 1.64, "Zn": 0.19, "C": -1.28}, "charges_of_unlike_sites_e": {"Sc1": 1.6, "Sc2": 1.67}, "mean_basin_volumes_Å3": {"Sc": 9.8, "Zn": 13.1, "C": 12.7}}, "ground_state": {"method": "r²SCAN", "program": "our DFT code", "energy_above_hull_meV_per_atom": 46, "magnetic_order": "none"}, "run_times": {"this_property": ["Our DFT code, r²SCAN single point with Bader charges (8 atoms, 960 k-points): 22 s on 4 vCPUs (AMD EPYC)."]}}